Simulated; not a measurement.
{"reaction": "Ru(Me-amd)2 + H2O → Ru(OH)(Me-amd) + HMe-amd", "what": "Exchange of Me-amd in bis(N,N'-dimethylacetamidinato)ruthenium with H2O, in the gas", "ligands": {"Me-amd": "N,N'-dimethylacetamidinato", "OH": "hydroxo"}, "about": "Each species is calculated as one uncharged molecule in vacuum, in its lowest form found, whatever its form in a real solid, liquid or vapour. Molecules are chosen to fill series, and some have never been made.", "series": ["Exchange of Me-amd in M(Me-amd)2 with H2O, in the gas", "Exchange of X in RuX2 with H2O, in the gas"], "method": {"program": "The DFT code, in Gaussian basis sets, with all electrons and scalar relativity (X2C).", "structures": "Shapes, conformers and spins were searched with the learned potential OrbMol-v2. The lowest few of each spin were then relaxed in PBE0-D3(BJ), which also gave the harmonic vibrations. That used x2c-TZVPPall on C and H, and the energies' basis on other atoms.", "energies": "Single points on those structures, each with a search for lower electronic states, in x2c-TZVPPall (quadruple zeta from K on) with added diffuse functions, and with no counterpoise correction. Open shells are unrestricted, and so is a singlet where that lowers it. Each species has the spin that is lowest in ωB97M-V, which is the main method. ωB97M(2) is a double hybrid. Its second-order term can fail badly for a partly filled d shell, above all in the first row.", "thermal_terms": "An ideal gas at 1 bar, of rigid rotors with PBE0-D3(BJ)'s unscaled harmonic vibrations. The entropy of modes under about 100 cm⁻¹ is damped by Grimme's formula. Only one conformer counts, so entropies and free energies of floppy molecules are rough. All the methods share these terms, and the spin–orbit shift.", "charges_and_bond_orders": "Intrinsic charges and spin populations come from the DFT code's own form of intrinsic atomic orbitals, and bond orders are Wiberg–Mayer indices in similar orbitals.", "spin_orbit_coupling": "Its shift is that of self-consistent two-component PBE0, in a triple-zeta basis with spin–orbit core potentials on heavy atoms. A light degenerate radical has its first-order lowering instead, and a free F, Cl or Br atom has its hydride's shift plus that lowering (an atom's from the DFT code's built-in PBE atom)."}, "check_against_measurements": "This reaction counts as unchecked, as the check had too few cases like it. On 30 measured exchange enthalpies (nearly all the mean, per ligand, of replacing all of a centre's halides, methyls or hydrides with HF or water), ωB97M-V is off by a mean of 5 kJ/mol (11%), and passes the marks that were set beforehand.", "check_of_the_search": "Of 139 random reactions that were searched again, with 2.5 times the effort and other random starts, 0 of 263 species and 2 of 32 saddles came out over 4 kJ/mol lower. The largest fall in a barrier was 41 kJ/mol (13%). The reaction enthalpies moved by a mean of 0.1 kJ/mol (0.04%). That leaves out 1 whose repeat hadn't ended.", "products_less_reactants": {"enthalpy_at_298_K_kJ_per_mol": {"ωB97M-V": 124.6, "PBE0-D3(BJ)": 127.7, "r²SCAN-D4": 118.9, "ωB97M(2)": 134.8}, "agreement": "The 4 values agree on its sign. They span 16 kJ/mol, or 13% of ωB97M-V's.", "no_value": {"CCSD(T)": "A run failed, or lacked memory."}, "its_parts_kJ_per_mol": {"ωB97M-V electronic energy": 122.7, "spin–orbit shift": -0.4, "PBE0-D3(BJ) zero-point energy": 6.6, "heating to 298 K": -4.4}, "PBE0-D3(BJ)_entropy_at_298_K_J_per_mol_K": 51, "ωB97M-V_Gibbs_energy_at_1_bar_kJ_per_mol": {"298 K": 109, "500 K": 97, "700 K": 83}, "D3(BJ)_dispersion's_part_of_PBE0's_value_kJ_per_mol": 12.7}, "barrier": {"path": "One step, in the reactant's spin, in which one molecule of the co-reactant binds to the centre, and passes a hydrogen to the leaving ligand's donor atom. No other mechanism was searched, and one may be faster. Any complex of the two reactants isn't calculated here. Where a Lewis acid meets a base such as NH3 or H2O, the barrier from their complex can be higher by 100 kJ/mol or more.", "search": "It's the lowest found in 24 tries with the learned potential OrbMol-v2, refined in PBE0-D3(BJ). Only the potential's own saddle, which lies close by, was followed downhill to both sides.", "check_against_measurements": "This kind of step is unchecked, as the check had no such case. A check on 9 measured activation energies (of β-hydride elimination from alkyls of B, Al and Ga, and of the decay of SiH4, Si2H6 and GeH4) missed its marks, as only 5 gave a saddle in PBE0. With ωB97M-V added for such saddles, 9 of the same cases give one, and ωB97M-V is off by a mean of 10 kJ/mol (6.3%), and most on Si2H6, whose saddle lies under its products. Its changes between like molecules are 83% off, and too few are clear for a verdict.", "notes": ["In enthalpy the saddle lies below the separate products, so parting those takes more than this barrier."], "from_the_separate_reactants_to_the_saddle_without_tunnelling": {"enthalpy_at_298_K_kJ_per_mol": {"ωB97M-V": 14.6, "PBE0-D3(BJ)": 15.4, "r²SCAN-D4": 10.1, "ωB97M(2)": 19.6}, "agreement": "The 4 values agree on its sign. They span 9 kJ/mol, or 65% of ωB97M-V's.", "its_parts_kJ_per_mol": {"ωB97M-V electronic energy": 12.3, "spin–orbit shift": -0.1, "PBE0-D3(BJ) zero-point energy": 8.2, "heating to 298 K": -5.8}, "PBE0-D3(BJ)_entropy_at_298_K_J_per_mol_K": -151, "ωB97M-V_Gibbs_energy_at_1_bar_kJ_per_mol": {"298 K": 60, "500 K": 90, "700 K": 121}, "D3(BJ)_dispersion's_part_of_PBE0's_value_kJ_per_mol": -10.6}, "saddle_in_PBE0-D3(BJ)": {"imaginary_wavenumber_cm⁻¹": 101, "breaking": [{"bond": "O–H", "length_Å": 1.006, "order": 0.66}, {"bond": "Ru–N", "length_Å": 2.471, "order": 0.2}], "forming": [{"bond": "N–H", "length_Å": 1.656, "order": 0.18}, {"bond": "Ru–O", "length_Å": 2.343, "order": 0.21}], "moving_hydrogen's_intrinsic_charge_e": 0.37, "centre's_intrinsic_charge_e": 0.73, "atoms_Å": "Ru 0.000 0.000 0.000; C 0.006 1.840 -3.219; N 0.556 0.998 -2.191; C 1.620 1.391 -1.513; C 2.408 2.607 -1.892; N 1.888 0.668 -0.427; C 2.985 0.994 0.445; H -0.278 2.834 -2.851; H 0.691 1.983 -4.065; H -0.897 1.372 -3.612; H 2.521 2.673 -2.974; H 3.392 2.617 -1.430; H 1.872 3.504 -1.567; H 2.881 1.980 0.917; H 3.951 0.970 -0.073; H 3.027 0.252 1.241; C 0.354 0.518 3.182; N -0.381 0.410 1.956; C -1.573 -0.174 1.886; C -2.362 -0.613 3.075; N -1.920 -0.335 0.619; C -3.125 -0.981 0.189; H -0.247 0.976 3.977; H 0.715 -0.451 3.553; H 1.224 1.154 3.023; H -2.450 0.204 3.795; H -1.854 -1.437 3.581; H -3.358 -0.942 2.791; H -4.020 -0.419 0.483; H -3.117 -1.042 -0.898; H -3.224 -2.003 0.574; O 0.071 -1.514 -1.787; H 0.305 -0.639 -2.224; H 0.901 -1.985 -1.688"}}, "rates": {"method": "Transition-state theory for this one path, with no tunnelling or recrossing, for a free precursor molecule in 100 Pa of the co-reactant. It's capped where the step or its reverse would outrun the collisions of hard spheres 5 Å across. Where the two bind by over about 90 kJ/mol, most of the precursor can be held as their complex, and reacts more slowly than this. It's the forward rate alone, in the high-pressure limit, so a small molecule at a reactor's pressure can be far slower, and a surface far faster. The rates aren't checked against measurements, and an error of 10 kJ/mol changes one 8-fold at 300 °C. The methods share their entropies, whose error can be tenfold too, and isn't in the spread.", "200 °C": {"log10_of_the_rate_per_s": {"ωB97M-V": -4.2, "PBE0-D3(BJ)": -4.5, "r²SCAN-D4": -3.5, "ωB97M(2)": -5.3}, "spread_across_methods_in_powers_of_ten": 1.7, "in_ωB97M-V": {"set_by": "the products' parting", "ΔH_kJ_per_mol": 123, "log10_of_the_prefactor_of_exp(−ΔH/RT)_per_s": 9.5}}, "300 °C": {"log10_of_the_rate_per_s": {"ωB97M-V": -1.7, "PBE0-D3(BJ)": -2.0, "r²SCAN-D4": -1.2, "ωB97M(2)": -2.7}, "spread_across_methods_in_powers_of_ten": 1.4, "in_ωB97M-V": {"set_by": "the products' parting", "ΔH_kJ_per_mol": 123, "log10_of_the_prefactor_of_exp(−ΔH/RT)_per_s": 9.5}}, "400 °C": {"log10_of_the_rate_per_s": {"ωB97M-V": 0.0, "PBE0-D3(BJ)": -0.2, "r²SCAN-D4": 0.4, "ωB97M(2)": -0.8}, "spread_across_methods_in_powers_of_ten": 1.2, "in_ωB97M-V": {"set_by": "the products' parting", "ΔH_kJ_per_mol": 123, "log10_of_the_prefactor_of_exp(−ΔH/RT)_per_s": 9.5}}}, "species": [{"species": "Ru(Me-amd)2", "name": "bis(N,N'-dimethylacetamidinato)ruthenium", "formula": "C8H18N4Ru", "spin": "triplet", "⟨S²⟩_in_ωB97M-V": 2.007, "spins_tried": ["singlet", "triplet", "quintet"], "electronic_energies_of_other_low_spins_over_this_one_kJ_per_mol": {"broken-symmetry singlet (a mixture of spins, with ⟨S²⟩ = 0.89 in ωB97M-V)": {"ωB97M-V": 32.1, "PBE0-D3(BJ)": 29.3, "r²SCAN-D4": 25.6, "ωB97M(2)": 28.7}}, "starts_relaxed": {"by the learned potential": 74, "by DFT, until clearly higher": 4}, "in_PBE0-D3(BJ)": {"bonds_to_the_centre": [{"ligand": "Me-amd", "count": 2, "binds": "by 2 of its 2 possible donor atoms", "distances_Å": {"Ru–N": [2.051, 2.053]}, "sum_of_those_bonds'_orders": 0.99, "ligand's_intrinsic_charge_e": -0.33}], "angles_degrees": {"N–Ru–N": [64, 116, 180]}, "centre's_charge_e": {"intrinsic": 0.67, "Bader": 0.97}, "centre's_intrinsic_spin_population": 1.84, "dipole_moment_D": 0.01, "highest_filled_level_eV": -4.71, "orbital_gap_eV": 3.7, "zero_point_energy_kJ_per_mol": 688.0, "entropy_at_298_K_J_per_mol_K": 574, "strongest_harmonic_infrared_bands_[cm⁻¹,km/mol]": [[1252, 222], [1432, 181], [1578, 500], [2992, 441], [3046, 158]], "atoms_Å": "Ru 0.000 0.000 0.000; C -0.369 0.929 -3.117; N 0.178 0.981 -1.793; C 1.467 1.199 -1.564; C 2.465 1.496 -2.634; N 1.743 1.049 -0.275; C 3.076 1.091 0.253; H -0.200 1.862 -3.668; H 0.041 0.106 -3.719; H -1.446 0.781 -3.050; H 2.663 0.594 -3.219; H 3.406 1.850 -2.219; H 2.073 2.248 -3.321; H 3.570 2.048 0.049; H 3.718 0.290 -0.133; H 3.026 0.978 1.335; C 0.392 -0.941 3.110; N -0.177 -0.981 1.794; C -1.466 -1.196 1.567; C -2.493 -1.490 2.610; N -1.743 -1.046 0.277; C -3.084 -1.073 -0.229; H -0.007 -0.126 3.728; H 0.241 -1.881 3.653; H 1.467 -0.789 3.022; H -2.036 -1.781 3.553; H -3.158 -2.287 2.275; H -3.110 -0.605 2.784; H -3.706 -0.257 0.161; H -3.055 -0.974 -1.314; H -3.591 -2.018 0.000"}}, {"species": "H2O", "name": "water", "formula": "H2O", "smiles": "O", "spin": "singlet"}, {"species": "Ru(OH)(Me-amd)", "name": "(N,N'-dimethylacetamidinato)(hydroxo)ruthenium", "formula": "C4H10N2ORu", "spin": "triplet", "⟨S²⟩_in_ωB97M-V": 2.009, "spins_tried": ["singlet", "triplet", "quintet"], "electronic_energies_of_other_low_spins_over_this_one_kJ_per_mol": {"broken-symmetry singlet (a mixture of spins, with ⟨S²⟩ = 0.55 in ωB97M-V)": {"ωB97M-V": 15.4, "PBE0-D3(BJ)": 14.3, "r²SCAN-D4": 9.1, "ωB97M(2)": 6.5}, "quintet": {"ωB97M-V": 44.1, "PBE0-D3(BJ)": 36.3, "r²SCAN-D4": 40.2, "ωB97M(2)": 53.9}}, "starts_relaxed": {"by the learned potential": 102, "by DFT, until clearly higher": 8}, "in_PBE0-D3(BJ)": {"bonds_to_the_centre": [{"ligand": "OH", "count": 1, "distances_Å": {"Ru–O": 1.902}, "bond_order": 0.79, "relaxed_force_constant_N_per_m": 315, "ligand's_intrinsic_charge_e": -0.5}, {"ligand": "Me-amd", "count": 1, "binds": "by 2 of its 2 possible donor atoms", "distances_Å": {"Ru–N": [1.98, 2.055]}, "sum_of_those_bonds'_orders": 1.23, "ligand's_intrinsic_charge_e": -0.18}], "angles_degrees": {"N–Ru–N": [65], "N–Ru–O": [126, 167]}, "centre's_charge_e": {"intrinsic": 0.68, "Bader": 0.94}, "centre's_intrinsic_spin_population": 1.82, "dipole_moment_D": 4.48, "highest_filled_level_eV": -5.11, "orbital_gap_eV": 3.59, "zero_point_energy_kJ_per_mol": 378.6, "entropy_at_298_K_J_per_mol_K": 454, "strongest_harmonic_infrared_bands_[cm⁻¹,km/mol]": [[621, 267], [1428, 95], [1541, 139], [1589, 130], [3008, 148]], "atoms_Å": "Ru 0.000 0.000 0.000; O 1.170 -1.499 0.007; H 2.086 -1.482 0.283; C 0.928 2.039 -2.199; N 0.292 1.712 -0.951; C -0.932 2.141 -0.630; C -1.709 3.127 -1.433; N -1.362 1.478 0.425; C -2.706 1.592 0.922; H 1.098 3.118 -2.279; H 0.349 1.714 -3.071; H 1.898 1.548 -2.238; H -1.061 3.927 -1.790; H -2.140 2.634 -2.309; H -2.521 3.556 -0.850; H -2.810 0.959 1.802; H -3.459 1.276 0.191; H -2.934 2.618 1.227"}}, {"species": "HMe-amd", "name": "N,N'-dimethylacetamidine", "formula": "C4H10N2", "smiles": "CN=C(C)NC", "spin": "singlet"}], "run_times": ["search over shapes, conformers and spins, with the learned potential OrbMol-v2, 4 runs (3 to 31 atoms): 13 to 386 s each on 4 vCPUs (AMD EPYC).", "PBE0-D3(BJ) relaxations and vibrations, in the DFT code (31 atoms): 3,207 s on 16 vCPUs (AMD EPYC).", "single points in four functionals, with PBE0's charges and bond orders, in the DFT code, 3 runs (31 to 34 atoms): 489 to 1,001 s each on 16 vCPUs (AMD EPYC).", "PBE0-D3(BJ) relaxations and vibrations, in the DFT code, 2 runs (3 to 16 atoms): 7 to 44 s each on 4 vCPUs (AMD EPYC).", "single points in four functionals, with PBE0's charges and bond orders, in the DFT code, 2 runs (3 to 16 atoms): 13 to 51 s each on 4 vCPUs (AMD EPYC).", "PBE0-D3(BJ) relaxations and vibrations, in the DFT code (18 atoms): 3,374 s on 8 vCPUs (AMD EPYC).", "single points in four functionals, with PBE0's charges and bond orders, in the DFT code, 3 runs (18 atoms): 399 to 535 s each on 8 vCPUs (AMD EPYC).", "PBE0 single points without and with spin–orbit coupling, in the DFT code, 2 runs (31 to 34 atoms): 195 to 267 s each on 16 vCPUs (AMD EPYC).", "CCSD(T), not tried on CPUs once it had given no value on a GPU: 2 s on 4 vCPUs (AMD EPYC).", "PBE0 single points without and with spin–orbit coupling, in the DFT code, 2 runs (3 to 16 atoms): 3 to 6 s each on 4 vCPUs (AMD EPYC).", "CCSD(T) in a triple-zeta basis, and MP2 in a quadruple-zeta one, in the DFT code (3 atoms): 3 s on 4 vCPUs (AMD EPYC).", "PBE0 single points without and with spin–orbit coupling, in the DFT code (18 atoms): 159 s on 8 vCPUs (AMD EPYC).", "CCSD(T) in a triple-zeta basis, and MP2 in a quadruple-zeta one, in the DFT code (18 atoms): 113 s on one H200.", "CCSD(T) in a triple-zeta basis, and MP2 in a quadruple-zeta one, in the DFT code (16 atoms): 42 s on 16 vCPUs (AMD EPYC).", "search for the saddle point, with the learned potential OrbMol-v2 (34 atoms): 1,674 s on 4 vCPUs (AMD EPYC).", "PBE0-D3(BJ) saddle search and vibrations, in the DFT code (34 atoms): 830 s on 16 vCPUs (AMD EPYC)."]}